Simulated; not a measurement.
{"formula": "NiTe", "space_group": "P6_3/mmc", "property": "plasma frequency and Fermi velocity", "method": {"name": "r²SCAN", "program": "The DFT code and BoltzTraP2 26.3.1", "known_error": "In our tests on 28 metals, its plasma frequencies missed the measured ones by 13% in the median and were mostly too high, most of all in the magnets Fe and FeSn, at 1.7 and 2.6 times the measured."}, "notes": ["BoltzTraP2 interpolated the bands from 2346 irreducible k-points. The sums over the Fermi surface are at 300 K, without spin–orbit coupling. The plasma frequency is Drude's, unscreened. All electrons are taken to have one mean free path λ, which isn't calculated. Correlations that make electrons heavier are left out.", "These are the figures of the magnetic order that is given, and can change much with that order.", "The remaining notes are on the crystal's structure and ground state.", "A real form can lie above another if it is made at high pressure or temperature. DFT can also misrank two forms, as r²SCAN puts rutile above anatase, and hcp Co above bcc."], "caution": "The crystal's structure or ground state is in some doubt; see the notes after the results.", "values": {"plasma_frequency_eV": 4.77, "rms_fermi_velocity_1e5_m_per_s": 5.06, "resistivity_times_mean_free_path_1e-16_ohm_m2": 12.0, "lowest_plasma_frequency_eV": 4.67, "highest_plasma_frequency_eV": 4.96, "resistivity_times_mean_free_path_along_best_axis_1e-16_ohm_m2": 10.9, "resistivity_times_mean_free_path_along_worst_axis_1e-16_ohm_m2": 12.6}, "structure": {"cell": {"a": 4.007, "c": 5.321}, "sites": [["Ni", "2a", 0, 0, 0], ["Te", "2c", "1/3", "2/3", 0.25]], "relaxed_in": "r²SCAN", "starting_structure": "a calculated one from the Materials Project"}, "ground_state": {"method": "r²SCAN", "program": "dft", "energy_above_hull_meV_per_atom": 46, "magnetic_order": "antiferromagnetic", "kind_of_order_is_decided_in_this_method": false}, "notes_on_the_results": {"notes": ["The plasma frequency is 4.67 eV in the ab plane and 4.96 along c, with a root mean square of 4.77.", "The resistivity times λ is 12.6 × 10⁻¹⁶ Ω m² in the ab plane and 10.9 along c, with a harmonic mean of 12.0.", "The remaining notes are on the crystal's structure and ground state.", "Another structure of this formula, one built by analogy with a form of NiSe, in space group R3m, lies 42 meV per atom below the crystal.", "The magnetic order is undecided, since the lowest states are too close to rank with confidence. DFT often gives a metal weak moments that the real one lacks, so this one's may not be real."]}, "run_times": {"this_property": ["r²SCAN single point with band energies, 8 runs (4 atoms, 3,757 k-points, spin-polarised): from 11 s (bands at 336 k-points) to 25 s (bands at 1,173 k-points) on 16 vCPUs (AMD EPYC), summing to 2.3 min.", "BoltzTraP2, band interpolation and Boltzmann transport, 4 runs (4 atoms, 10 bands): from 21 s (143 irreducible k-points) to 57 s (2,346 irreducible k-points) on 4 vCPUs (AMD EPYC), summing to 2.1 min.", "Together these used 45 vCPU-minutes."]}}